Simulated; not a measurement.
{"material": "amorphous Ge₉Te₈₄S₇", "family": "infrared chalcogenide glasses", "design": {"base": "Te", "second": "Ge", "second_percent": 9, "third": "S", "third_percent": 7, "fourth": null, "fourth_percent": 0}, "nominal_atomic_percent": {"Ge": 9.0, "S": 7.0, "Te": 84.0}, "method": "One cell of this glass, which learned potentials quenched from the melt and DFT then relaxed. One cell's values scatter about the glass's. The melts were cooled under a load, which was chosen to bring six trial glasses near their measured densities. So fast a quench leaves more disorder than a real glass has, and the composition may really crystallise or unmix. VASP then calculated the cells in r²SCAN+rVV10 at one k-point, without spin. A cell counts as relaxed if no force is over 0.15 eV/Å. A learned potential proposes how the ions follow a strain or a field, and directions in which it slides are pinned. That can leave one cell's modulus a fifth too high. The moduli are Voigt's averages, an upper bound. Neighbours are counted within 0.4 Å of the sum of their covalent radii but not across four-membered rings, and their means are over the atoms. The mean bond length averages each kind of bond's median. The formation energy is from the elements' crystals and molecules, whose runs had their own cutoff and k-meshes, with no correction. The electrons' responses are plain r²SCAN's. The spectrum is of independent electrons on a finer mesh, with the empty bands raised by HSE06's shift. Tauc's line is fitted where α is 100,000 to 400,000 per cm. The index is at 1550 nm, from that spectrum alone. The index leaves out the defects' absorption, below the Tauc gap or under 0.25 eV in r²SCAN. A nearly gapless cell's index can be a fifth from the others'.", "check_against_measurements": {"summary": "Against measurements on chalcogenide films and glasses, this method's mean error, and its root-mean-square error in a change, were: density 3% low and 4% (32 cases, and 1 with no value); Young's modulus 14% low and 20% (32 cases); index 7% high and 11% (18 cases); dielectric constant κ 4% high and 24% (8 cases, and 2 with no value); Tauc gap 22% low and 29% (27 cases). Over amorphous materials of all sorts, they were 1% high and 2% for 50 bond lengths, and 1% high and 13% for 53 coordination numbers. Between like materials the Tauc gap did no better than predicting no change. There were too few cases to judge dielectric constant κ. No formation energy or thermal conductivity was compared.", "properties": {"density": {"bar": "met", "least_change_taken_as_resolved": "10%"}, "Young's modulus": {"bar": "missed, with an error in a change of 20%, against a bar of 13% and 44% for predicting no change", "least_change_taken_as_resolved": "22%"}, "refractive index": {"bar": "missed, with an error in a change of 11%, against a bar of 3.5% and 22% for predicting no change", "least_change_taken_as_resolved": "13%"}, "mean bond length": {"bar": "missed, with an error in a change of 2.7% among films, against a bar of 2% and 22% for predicting no change", "least_change_taken_as_resolved": "4%"}, "mean coordination number": {"bar": "missed, with an error in a change of 13% (15% among films), against a bar of 10% and 69% for predicting no change", "least_change_taken_as_resolved": "17%"}}, "failed": {"Tauc gap, between like materials": "an error in a change of 29%, against a bar of 9% and 24% for predicting no change"}}, "atoms_in_the_cell": {"Ge": 9, "S": 7, "Te": 84}, "density_g_per_cm3": 5.397, "youngs_modulus_gpa": 17.08, "mean_coordination": 2.34, "mean_bond_length_angstrom": 2.716, "formation_energy_ev_per_atom": 0.067, "refractive_index": 4.623, "tauc_gap_ev": 0.562, "bulk_modulus_gpa": 14.99, "shear_modulus_gpa": 6.519, "electronic_dielectric_constant": 17.237, "hse06_gap_between_levels_at_gamma_ev": 0.89, "failures": [], "structure_from_the_learned_potential": {"cubic_cell_side_angstrom": 15.072, "positions_angstrom": {"Ge": [[14.123, 4.487, 11.233], [3.423, 14.141, 10.339], [9.384, 11.127, 1.528], [12.551, 9.819, 9.326], [8.711, 15.053, 11.733], [13.159, 10.08, 12.736], [11.235, 12.578, 11.28], [10.53, 0.19, 13.369], [13.108, 2.45, 13.668]], "S": [[12.282, 14.137, 12.492], [12.513, 12.103, 9.522], [10.893, 2.366, 13.315], [14.2, 2.307, 11.723], [11.017, 10.729, 12.487], [9.275, 13.269, 10.458], [13.843, 8.943, 10.926]], "Te": [[8.336, 10.183, 8.643], [1.688, 2.878, 0.058], [13.864, 0.481, 0.119], [12.976, 8.38, 14.676], [7.995, 5.431, 8.831], [6.41, 4.768, 3.78], [14.605, 14.981, 8.657], [3.615, 12.223, 1.276], [5.783, 11.682, 3.061], [5.0, 7.17, 12.805], [8.242, 2.415, 0.914], [11.045, 0.873, 9.163], [11.805, 12.212, 1.132], [2.079, 12.529, 8.86], [4.804, 0.07, 0.807], [3.534, 1.591, 9.659], [2.633, 14.262, 12.849], [7.899, 1.958, 5.978], [13.103, 7.925, 3.323], [11.372, 6.854, 6.718], [4.991, 13.861, 4.698], [3.994, 10.516, 9.688], [5.847, 13.06, 10.395], [13.956, 9.804, 7.151], [13.299, 4.719, 14.892], [1.38, 13.733, 4.758], [0.255, 5.734, 13.159], [7.084, 8.659, 6.359], [9.151, 5.121, 6.401], [10.517, 1.543, 5.067], [12.318, 1.628, 2.127], [3.578, 4.423, 3.084], [5.665, 7.419, 4.011], [3.184, 1.928, 12.682], [6.609, 1.152, 2.749], [1.729, 8.472, 14.78], [0.535, 6.327, 6.352], [14.647, 2.027, 3.659], [6.012, 8.811, 1.21], [13.883, 13.9, 6.096], [8.326, 5.219, 13.094], [10.926, 12.988, 6.786], [4.154, 4.242, 0.306], [14.757, 12.072, 13.219], [1.992, 6.901, 10.735], [7.377, 15.048, 7.926], [10.994, 6.86, 13.041], [11.659, 10.472, 5.698], [0.558, 4.369, 2.576], [2.699, 8.698, 7.982], [8.689, 10.948, 4.046], [6.503, 3.261, 12.258], [7.906, 9.916, 12.7], [9.79, 7.844, 3.247], [1.882, 10.417, 12.852], [1.266, 10.772, 4.589], [7.413, 5.18, 0.772], [2.121, 1.976, 5.811], [6.337, 14.643, 12.647], [6.471, 12.665, 6.69], [4.342, 5.043, 11.184], [8.651, 2.144, 10.259], [13.864, 10.296, 1.664], [3.666, 10.015, 5.675], [0.792, 4.797, 9.312], [9.854, 13.98, 4.405], [3.252, 9.361, 1.83], [12.469, 5.21, 4.571], [9.206, 8.654, 0.566], [6.537, 8.449, 10.768], [10.296, 8.368, 9.338], [7.869, 12.677, 15.06], [0.837, 7.681, 3.862], [2.279, 0.635, 1.723], [11.664, 5.292, 10.779], [10.297, 5.102, 2.761], [2.812, 4.693, 6.284], [5.687, 6.855, 7.972], [14.537, 2.429, 7.592], [14.105, 13.203, 3.1], [5.66, 10.813, 14.072], [4.575, 1.188, 7.023], [9.915, 14.673, 0.77], [11.885, 3.307, 8.264]]}}, "structure_relaxed_by_dft": {"cubic_cell_side_angstrom": 15.281, "positions_angstrom": {"Ge": [[14.339, 4.513, 11.42], [3.431, 14.44, 10.531], [9.417, 11.199, 1.372], [12.703, 10.087, 9.337], [8.884, 15.267, 11.868], [13.276, 10.201, 12.785], [11.41, 12.786, 11.375], [10.733, 0.117, 13.49], [13.356, 2.378, 13.821]], "S": [[12.492, 14.299, 12.61], [12.71, 12.36, 9.615], [11.126, 2.294, 13.55], [14.421, 2.295, 11.853], [11.136, 10.921, 12.529], [9.43, 13.479, 10.587], [13.962, 9.13, 10.928]], "Te": [[8.319, 10.605, 8.667], [1.741, 3.037, 15.27], [14.219, 0.426, 0.063], [12.894, 8.462, 14.649], [7.866, 5.766, 8.958], [6.453, 4.815, 3.842], [15.007, 0.006, 8.581], [3.702, 12.167, 1.312], [5.622, 12.015, 3.304], [4.99, 6.825, 13.491], [8.379, 2.252, 1.128], [11.239, 0.874, 9.25], [11.803, 12.275, 0.847], [2.09, 12.862, 8.982], [4.757, 15.247, 0.843], [3.534, 1.734, 9.907], [2.471, 14.521, 12.985], [7.971, 1.888, 5.996], [13.41, 8.329, 3.412], [11.29, 7.097, 6.541], [4.623, 14.168, 4.996], [3.623, 10.746, 10.198], [5.8, 13.248, 10.683], [14.243, 10.109, 7.241], [13.298, 4.677, 14.937], [1.295, 13.719, 4.258], [0.212, 5.727, 13.425], [7.444, 9.121, 6.453], [9.291, 5.078, 6.756], [10.601, 1.599, 5.158], [12.68, 1.511, 2.095], [3.755, 4.57, 3.005], [6.21, 7.568, 3.863], [3.352, 1.895, 12.904], [6.563, 1.011, 2.793], [1.458, 8.332, 0.249], [0.652, 6.394, 6.573], [14.787, 2.381, 3.694], [6.19, 8.744, 1.258], [14.237, 14.096, 6.201], [8.636, 4.984, 13.364], [11.298, 13.28, 6.797], [4.374, 4.157, 0.256], [15.108, 11.963, 13.458], [2.045, 6.786, 11.076], [7.418, 15.264, 8.029], [11.055, 7.21, 13.045], [12.021, 10.757, 5.664], [0.615, 4.54, 2.427], [2.439, 8.893, 8.443], [9.075, 11.111, 3.945], [6.73, 3.184, 12.432], [7.822, 9.876, 12.639], [10.099, 8.116, 3.317], [1.776, 10.006, 13.306], [1.31, 10.671, 4.62], [7.627, 4.971, 0.708], [2.256, 2.334, 5.916], [6.473, 14.934, 12.788], [6.588, 13.011, 6.6], [4.401, 4.973, 11.525], [8.825, 2.135, 10.365], [14.485, 10.64, 1.95], [3.538, 10.036, 6.123], [0.865, 4.815, 9.481], [10.144, 14.21, 4.422], [3.412, 9.338, 2.008], [12.544, 5.415, 4.65], [9.279, 8.626, 0.681], [5.969, 8.372, 11.304], [10.344, 8.844, 9.354], [7.844, 12.769, 15.157], [0.896, 7.746, 4.013], [2.295, 0.731, 1.745], [11.908, 5.355, 10.888], [10.557, 5.33, 2.672], [3.05, 4.999, 6.362], [5.849, 7.269, 7.741], [14.738, 2.588, 7.599], [14.105, 13.246, 2.929], [5.822, 11.003, 14.257], [4.565, 1.302, 7.183], [10.3, 14.692, 0.705], [12.11, 3.356, 8.489]]}}, "run_times": ["melt and quench on a learned NEP in LAMMPS, and an anneal on PET-MAD-S 1.6, 6 runs (100 atoms): 689 to 993 s each on 4 vCPUs (AMD EPYC, Intel Xeon).", "r²SCAN+rVV10 relaxation in VASP, 6 runs (100 atoms): 852 to 3,735 s each on 16 vCPUs (AMD EPYC, Intel Xeon).", "r²SCAN response to a field in VASP, with no result, 3 runs: 124 to 209 s each on 16 vCPUs (AMD EPYC, Intel Xeon).", "r²SCAN+rVV10 elastic constants in VASP, 6 runs (100 atoms): 1,126 to 2,383 s each on 16 vCPUs (AMD EPYC).", "HSE06 levels in VASP, 4 runs (100 atoms): 216 to 411 s each on 16 vCPUs (AMD EPYC).", "r²SCAN optical spectrum in VASP, 4 runs (100 atoms): 764 to 1,092 s each on 16 vCPUs (AMD EPYC).", "r²SCAN response to a field in VASP (100 atoms): 3,702 s on 16 vCPUs (AMD EPYC).", "r²SCAN+rVV10 force constants in VASP (100 atoms): 645 s on 16 vCPUs (Intel Xeon)."]}